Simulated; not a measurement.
{"property": "capture of carriers at a defect's level", "host": "monoclinic HfO₂", "formula": "HfO2", "space_group": "P2_1/c", "defect": "Ba on a site of Hf next to Sn on a site of Hf", "symbol": "Ba_Hf–Sn_Hf", "level": "(-2/-3)", "series": ["Capture at the levels of Ba_Hf–Sn_Hf in monoclinic HfO₂", "Capture at the (-2/-3) level of Ba_Hf in monoclinic HfO₂, alone and with a neighbouring defect", "Capture at the (-2/-3) level of Sn_Hf in monoclinic HfO₂, alone and with a neighbouring defect"], "method": "Every value is calculated by DFT, and not measured, in our plane-wave PAW DFT code. Each is under its method's name: the screened hybrid HSE06; DD-r²SCAN, which is r²SCAN with a share of 1/ε∞ = 0.22 of unscreened exact exchange; the middle-range hybrid HISS; or plain r²SCAN, whose gap is too narrow. The cell has 144 sites, on r²SCAN's lattice, with one mean-value k-point and smooth cutoffs centred on 510 eV (HSE06 and HISS) and 540 eV (DD-r²SCAN and r²SCAN). Each charge's start came from a search of many sites, shapes and spins in r²SCAN and HSE06, on an earlier build. HSE06 relaxed those starts. To find two states that a downhill path joins, one charge's structure is then given the other charge and relaxed. Each method relaxed both states at those spins, and followed each along the line through the minima, with closed shells kept unpolarised. Lower electronic states were searched for at both minima's structures, and not at the other points. The points take a looser SCF tolerance than the default, which moved a test's energy by under 0.2 meV. Where the carrier leaves its orbital on the defect, the difference of the two curves is extended as a straight line. Levels have Kumagai and Oba's correction (Phys. Rev. B 89, 195205), and count from that method's own band edges. The ions beyond the cell are added, as a second vibration that a point charge displaces, to the relaxation energies, Huang–Rhys factors, light, barriers and cross-sections. Cross-sections follow Alkauskas, Yan and Van de Walle (Phys. Rev. B 90, 075202), on each method's anharmonic curves. All take HSE06's electron–phonon coupling with the bands within 26 meV of the edge, uncorrected for the cell's charge, and a point charge's Sommerfeld factor at HSE06's harmonic mean mass. That analysis is by our own code. There is no spin–orbit coupling, dispersion term, vibrational entropy or narrowing of the gap by vibrations.", "lab_check": {"result": "This kind missed most of the marks that were set before it was compared with measurements. Only its levels passed. The figures are HSE06's, mostly for Si, Ge and GaN, and no gate oxide or silicon nitride was checked.", "levels": "Passed in HSE06 and DD-r²SCAN, and missed in the other two. 55 of 57 were found, and missed by 0.13 eV on average (10% of the gap), and by up to 0.67. DD-r²SCAN's missed by 0.13, HISS's by 0.18 and r²SCAN's by 0.28. Differences within a host missed by 0.14 eV, which is 90% of their mean size, though those over 0.2 eV had the right sign in 93% of pairs. The only three in oxides (Ga₂O₃ and ZnO) were all about 0.4 eV too shallow (34 to 71% of their depth). HSE06's gaps of GaN and AlN are 8% too narrow, and the other hybrids' 5 to 16% too wide. Oxides' gaps may be further off.", "relaxation_energies": "Missed. 20 were too large by 0.17 eV on average (53% of the measured mean), as an offset and not a factor, and the other hybrids' were larger still. In GaN about 0.07 eV of that comes from how the measured ones are defined. Changes within a host were good to 28%, and those over 0.1 eV had the right sign in 96% of pairs. Ten phonon energies were 37% too low, largely as they leave out the ions beyond the cell.", "light": "Missed. All 16 energies were too low, by 0.45 eV on average (17%; DD-r²SCAN's missed by 12% and HISS's by 11%) and by up to 1.3 in ZnO, though changes over 0.2 eV within a host all had the right sign. Ten widths in GaN were within 11% on average, but their order was unreliable.", "cross_sections": "Missed badly. 30 of 44 got a value. The 16 that release under three times their relaxation energy were off by a median factor of 10, and by up to 10⁵. The other 14 were off by a median factor of about 6,000, and by up to 10¹⁰ or more, nearly all too low, as were all 7 at attractive centres.", "barriers": "Missed. The cross-sections' own had a value for only 11, which missed by 0.02 eV on average, or as much as their size. Of the 16 classical barriers on the curves, 8 were under 0.1 eV, and the rest were 0.12 to 2.3 eV. So a high barrier or a small cross-section here doesn't show that the real capture is slow."}, "known_error": "A random sample, of 69 levels of 25 defects, was repeated in HSE06 in a cell about twice as large, at one k-point. In gaps over 2 eV the levels moved by 0.3% of the gap on average, the relaxation energies by 1.5% of their mean and the barriers by 5% of theirs. In narrower gaps those were 1.3%, 7% and 27%, the last mostly in a few cases. Cross-sections typically moved under twofold, but at worst by over 10⁵ (in Ge). By the later, fuller set of those repeats, about one in nine distances between the minima, and one in seven Huang–Rhys factors, moved by 10% or more. Searching 26 crossings in all coordinates changed their barriers by about 20% of their mean, and lowered 5 by over 0.1 eV. In a small cell, VASP's HSE06 repeated 172 sums of the two relaxation energies to 0.3% of their mean in the wider gaps, and to 0.5% in the narrower. In one more it ended in another electronic state, and was 55% higher. A barrier that rests on an extended curve is rough. Searching 61 defects again, with three times the random moves, found a lower state at 7 of their 183 stable charges (4%).", "definitions": "Q is the mass-weighted distance along the straight line from the higher charge's minimum (x = 0) to the lower's (x = 1). A charge's relaxation energy is its energy at the other's structure above its own minimum. Its phonon energy is from the cell's curvature along Q about that minimum, and its Huang–Rhys factor counts the phonons in its relaxation. A barrier on the curves is the least classical energy at which the two states meet, with the carrier at its band's edge. Tunnelling or a crossing off the line can make a real activation energy far lower, and a repulsive centre's field adds to it. Marcus's is (released − λ)²/4λ, for the mean relaxation energy λ, where the two are within twofold. A capture is inverted if it releases more than the final charge's relaxation energy. Light's energies are vertical ones, between the level and that band's edge. They're given where they lie in the gap and both charges keep the carrier on the defect, and don't show that it glows. A width is at half height, for a Gaussian. It takes one vibration along the line for all those in the cell, and so is narrower than they would give wherever soft and stiff ones both take part. A cross-section is for direct capture by many phonons alone, into one final structure, and is the coefficient over √(3kT/m), with the density-of-states mass. It leaves out capture through excited or hydrogen-like states, other vibrations, Auger capture and light, so a real one can be far larger. The carrier is taken to be in its band, though many oxides trap holes by themselves. A host's atom between the sites, with an empty site beside it, has sometimes just swung aside by about 1 Å, with its bonds whole. A small v is a vacancy.", "notes_with_values_in_HSE06_unless_they_name_another_method": ["In this host HSE06 traps a hole with no defect, about 0.11 eV from its band's edge. So a defect binds one only by as much as its level is deeper than that.", "Some of these results are doubtful; see the notes after them."], "band_gap_eV": {"HSE06": 5.72, "DD-r²SCAN": 6.58, "HISS": 6.58, "r²SCAN": 4.59}, "level_above_valence_band_eV": {"HSE06": 5.3, "DD-r²SCAN": 5.89, "HISS": 6.17, "r²SCAN": 4.45}, "distance_between_the_minima_u½Å": {"HSE06": 4.03, "DD-r²SCAN": 4.2, "HISS": 4.06, "r²SCAN": 3.81}, "longest_move_of_an_atom_Å": {"HSE06": 0.55, "DD-r²SCAN": 0.58, "HISS": 0.56, "r²SCAN": 0.49}, "part_of_each_relaxation_energy_from_ions_beyond_the_cell_eV": 0.28, "states": [{"charge": -2, "net_spin_μB": 0, "structure_in_HSE06": "One Ba lies on a 7-fold site of Hf, with 7 O at 2.37 to 2.63 Å. One Sn lies on a 7-fold site of Hf, with 6 O at 1.94 to 2.15 Å. Those two atoms are 3.76 Å apart.", "relaxation_energy_eV": {"HSE06": 1.58, "DD-r²SCAN": 1.7, "HISS": 1.81, "r²SCAN": 1.41}, "phonon_energy_meV": {"HSE06": 29, "DD-r²SCAN": 29, "HISS": 31, "r²SCAN": 28}, "Huang_Rhys_factor": {"HSE06": 49.0, "DD-r²SCAN": 52.0, "HISS": 52.0, "r²SCAN": 44.0}}, {"charge": -3, "net_spin_μB": 1, "structure_in_HSE06": "One Ba lies 0.33 Å from a 7-fold site of Hf, with 7 O at 2.39 to 2.65 Å. One Sn lies on a 7-fold site of Hf, with 6 O at 2.05 to 2.34 Å. Those two atoms are 3.62 Å apart. Of the host's other atoms, these have drawn together: O–Hf from 3.57 to 2.58 Å.", "relaxation_is_a_rough_one_from_an_extended_curve_in": "HSE06, DD-r²SCAN, HISS and r²SCAN", "relaxation_energy_eV": {"HSE06": 1.29, "DD-r²SCAN": 1.38, "HISS": 1.45, "r²SCAN": 1.08}, "phonon_energy_meV": {"HSE06": 26, "DD-r²SCAN": 27, "HISS": 27, "r²SCAN": 26}, "Huang_Rhys_factor": {"HSE06": 42.0, "DD-r²SCAN": 45.0, "HISS": 46.0, "r²SCAN": 34.0}}], "electron_capture": {"reaction": "Ba_Hf–Sn_Hf(-2) + e⁻ → Ba_Hf–Sn_Hf(-3)", "centre": "repulsive", "energy_released_eV": {"HSE06": 0.42, "DD-r²SCAN": 0.69, "HISS": 0.4, "r²SCAN": 0.14}, "barrier_rests_on_an_extended_curve_in": "HSE06, DD-r²SCAN, HISS and r²SCAN", "Marcus's_barrier_eV": {"HSE06": 0.18, "DD-r²SCAN": 0.12, "HISS": 0.23, "r²SCAN": 0.24}, "absorbed_light_that_frees_the_carrier_eV": {"HSE06": 2.0, "DD-r²SCAN": 2.39, "HISS": 2.22, "r²SCAN": 1.55}, "direct_multiphonon_cross_section_at_300_K_cm²": {"HSE06": 3.2e-20, "DD-r²SCAN": 5.5e-19, "HISS": 4.1e-21, "r²SCAN": 1.6e-21}, "its_range_among_the_hybrids_in_decades": 2.1, "in_HSE06": {"coupling_eV_per_u½Å": 0.063, "coupling_taken_at": "Ba_Hf–Sn_Hf(-3)", "Sommerfeld_factor_at_300_K": 0.00016, "coefficient_at_300_K_cm³_per_s": 3e-13, "cross_section_cm²": {"150 K": 5.6e-23, "450 K": 5.6e-19}, "its_activation_energy_near_300_K_eV": 0.21}}, "hole_capture": {"reaction": "Ba_Hf–Sn_Hf(-3) + h⁺ → Ba_Hf–Sn_Hf(-2)", "centre": "attractive", "energy_released_eV": {"HSE06": 5.3, "DD-r²SCAN": 5.89, "HISS": 6.17, "r²SCAN": 4.45}, "barrier_on_the_curves_eV": {"HSE06": "over 2.5", "DD-r²SCAN": "over 2.5", "HISS": "over 2.5", "r²SCAN": "over 2.5"}, "Marcus's_barrier_eV": {"HSE06": "over 2.5", "DD-r²SCAN": "over 2.5", "HISS": "over 2.5", "r²SCAN": 2.06}, "emitted_light_eV": {"HSE06": 3.72, "DD-r²SCAN": 4.19, "HISS": 4.36, "r²SCAN": 3.03}, "its_width_at_0_K_eV": {"HSE06": 0.54, "DD-r²SCAN": 0.55, "HISS": 0.58, "r²SCAN": 0.52}, "doubts_on_the_cross_section": "In HSE06 the capture releases over three times its relaxation energy, where one vibration gives far too little, and other routes usually take over. An attractive centre often captures much faster through its hydrogen-like states.", "direct_multiphonon_cross_section_at_300_K_cm²": {"HSE06": "under 1e-24", "DD-r²SCAN": "under 1e-24", "HISS": "under 1e-24", "r²SCAN": "under 1e-24"}, "in_HSE06": {"coupling_eV_per_u½Å": 0.011, "coupling_taken_at": "Ba_Hf–Sn_Hf(-3)", "Sommerfeld_factor_at_300_K": 45.0}}, "agreement_between_methods": {"the_level_lies": {"in the gap's upper half": "HSE06, DD-r²SCAN, HISS and r²SCAN"}, "the_lower_barrier_on_the_curves_is": {"the electron's": "HSE06, DD-r²SCAN, HISS and r²SCAN"}, "the_electron's_capture_is": {"not inverted": "HSE06, DD-r²SCAN, HISS and r²SCAN"}, "the_hole's_capture_is": {"inverted": "HSE06, DD-r²SCAN, HISS and r²SCAN"}, "range_of_λ_among_the_hybrids_as_percent_of_its_mean": 13}, "atoms_in_HSE06": {"orbital_that_takes_the_carrier": "By Löwdin's projections at x = 0.4 and one k-point, which can make like atoms differ, it has 40% on Sn1 (mostly s), 6% on O3 (mostly p) and 5% on O1 (mostly p), and 6% on the half of the atoms that is furthest from the defect.", "bonds_and_near_distances_that_change_most_Å_from_-2_to_-3": ["O1–Hf3 3.070 → 2.581", "O3–Sn1 2.069 → 2.308", "O2–Ba1 3.640 → 3.419", "O4–Sn1 2.085 → 2.297", "O6–Sn1 2.146 → 2.336", "O3–Hf4 2.342 → 2.160"], "columns": "atom | place at x = 0, in Å from the defect's middle | move to x = 1, in Å | moments at x = 0 and 1, in μB | Bader charges likewise", "nearest_atoms": ["Ba1 | -1.36 1.28 0.23 | 0.02 -0.04 0.01 | 0.00 0.00 | 1.55 1.54", "Sn1 | 1.36 -1.28 -0.23 | -0.03 0.10 0.08 | 0.00 0.39 | 2.61 2.04", "O1 | 0.72 0.27 0.74 | 0.25 0.45 -0.19 | 0.00 0.11 | -1.35 -1.34", "O2 | -0.44 -2.19 -0.40 | -0.14 0.14 0.08 | 0.00 0.07 | -1.36 -1.37", "O3 | 2.06 -2.49 1.29 | 0.05 -0.17 0.14 | 0.00 0.10 | -1.39 -1.39", "O4 | 2.44 -2.70 -1.31 | 0.09 -0.05 -0.02 | 0.00 0.06 | -1.39 -1.39", "O5 | 0.56 -0.45 -1.99 | 0.00 0.01 -0.03 | 0.00 0.03 | -1.37 -1.37", "O6 | 2.92 -0.06 -1.04 | 0.11 0.10 -0.13 | 0.00 0.04 | -1.41 -1.40", "O7 | -0.37 3.34 -0.40 | -0.01 0.00 0.02 | 0.00 0.00 | -1.33 -1.33", "O8 | -2.41 -0.22 -1.31 | -0.02 0.01 -0.01 | 0.00 0.00 | -1.39 -1.39", "O9 | -0.68 2.14 2.50 | -0.01 -0.01 0.01 | 0.00 0.00 | -1.35 -1.35", "O10 | -2.82 -0.26 1.62 | -0.01 -0.01 -0.01 | 0.00 0.00 | -1.39 -1.39", "O11 | -2.78 2.63 -1.46 | 0.01 -0.02 0.02 | 0.00 0.00 | -1.40 -1.40", "O12 | -3.23 2.68 1.45 | 0.02 -0.01 -0.01 | 0.00 0.00 | -1.40 -1.40", "Hf1 | 4.04 -1.55 -2.28 | -0.01 0.00 0.00 | 0.00 0.02 | 2.76 2.76", "Hf2 | 1.78 1.04 -2.69 | 0.02 0.00 -0.01 | 0.00 0.01 | 2.76 2.75", "Hf3 | 3.54 1.44 0.40 | -0.09 -0.02 -0.01 | 0.00 0.01 | 2.78 2.77", "Hf4 | 0.91 -4.12 2.53 | 0.03 0.00 0.00 | 0.00 0.01 | 2.76 2.76"]}, "curves_in_HSE06": {"columns": "x | Q in u½Å | the cell's energy in eV above its own minimum, of Ba_Hf–Sn_Hf(-2) | of Ba_Hf–Sn_Hf(-3). Brackets mark a point that the curve leaves out, as one charge's electrons are changing their state there or before it, and a dash one that wasn't obtained.", "points": ["-1.10 | -4.43 | 2.629 | –", "-0.84 | -3.39 | 1.429 | –", "-0.58 | -2.34 | 0.628 | –", "-0.31 | -1.24 | 0.164 | (0.987)", "0.00 | 0.00 | 0.000 | (0.755)", "0.20 | 0.81 | 0.060 | (0.586)", "0.40 | 1.61 | 0.231 | 0.378", "0.60 | 2.42 | 0.498 | 0.185", "0.80 | 3.22 | 0.854 | 0.050", "1.00 | 4.03 | 1.297 | 0.000", "1.34 | 5.40 | 2.266 | 0.171", "1.63 | 6.56 | 3.328 | 0.627", "1.91 | 7.71 | 4.654 | 1.424", "2.20 | 8.86 | 6.309 | 2.623"]}, "host_crystal": {"primitive_cell_Å": ["5.1136 0.0000 -0.0068", "0.0000 5.1816 0.0000", "-0.8647 0.0000 5.2237"], "supercell_matrix": [[-1, 2, -1], [1, 2, 1], [2, -1, -1]], "nearest_image_Å": 12.4, "means_over_directions_in_r²SCAN": {"optical_permittivity": 4.55, "static_permittivity": 17.6, "mean_longitudinal_optical_phonon_meV": 83}, "masses_of_one_band_and_valley_in_HSE06": {"electron": {"density_of_states": 1.6, "harmonic_mean": 1.3}, "hole": {"density_of_states": 3.1, "harmonic_mean": 2.7}}}, "notes_on_the_results": {"notes_with_values_in_HSE06_unless_they_name_another_method": ["Ba_Hf–Sn_Hf(-3) is never the lowest charge (a negative U), by at least 0.32 eV: -2 and -4 are equal at 4.99 eV from the valence band's edge.", "In the search for starts this pair at -3 lay above its separated parts at every Fermi level, so there it isn't bound, and would last only while they can't move."]}, "run_times": ["HSE06 relaxation and search for lower electronic states in our DFT code, 3 runs (144 atoms): 33 to 38 s each on one H100.", "HSE06 in our DFT code: both charges' relaxations, the points of both curves, and the searches for lower electronic states (144 atoms): 270 s on one H100.", "HSE06 relaxation of the perfect supercell, and band edges in the primitive cell, in our DFT code (144 atoms): 19 s on one H200.", "HSE06 electron–phonon couplings with the band edges in our DFT code (144 atoms): 117 s on one H100.", "DD-r²SCAN in our DFT code: both charges' relaxations, the points of both curves, and the searches for lower electronic states (144 atoms): 338 s on one H100.", "DD-r²SCAN relaxation of the perfect supercell, and band edges in the primitive cell, in our DFT code (144 atoms): 17 s on one H200.", "HISS in our DFT code: both charges' relaxations, the points of both curves, and the searches for lower electronic states (144 atoms): 307 s on one H100.", "HISS relaxation of the perfect supercell, and band edges in the primitive cell, in our DFT code (144 atoms): 49 s on one H200.", "r²SCAN in our DFT code: both charges' relaxations, the points of both curves, and the searches for lower electronic states (144 atoms): 1,290 s on 32 vCPUs (AMD EPYC 9755).", "r²SCAN relaxation of the perfect supercell, and band edges in the primitive cell, in our DFT code (144 atoms): 20 s on 32 vCPUs (AMD EPYC)."]}